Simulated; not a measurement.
{"formula": "Li2PbZnO4", "space_group": "P2/m", "property": "spin–orbit splittings at the band edges", "method": {"name": "r²SCAN with spin–orbit coupling", "program": "dft", "known_error": "In our tests on 11 semiconductors with no atom heavier than tellurium, r²SCAN's split-off energies were typically 5% under the measured ones (in Carrier and Wei, arXiv:cond-mat/0403409), while its gaps are usually too narrow, and its spin splittings have had only one test against measurement (Sakano et al., arXiv:1205.3005)."}, "notes": ["The bands, and so the gap, were made self-consistent with spin–orbit coupling, with no atom moved.", "The crystal has an inversion, which with time reversal keeps every level twofold, so no band's spins are split.", "The remaining notes are on the crystal's structure and ground state.", "The gap of an oxide of Zn, Cd, In or tetravalent Sn in r²SCAN is often half the real one."], "structure": {"cell": {"a": 5.346, "b": 3.178, "c": 5.249, "beta": 108.6}, "sites": [["Li", "1a", 0, 0, 0], ["Li", "1e", 0.5, 0.5, 0], ["Zn", "1f", 0, 0.5, 0.5], ["Pb", "1g", 0.5, 0, 0.5], ["O", "2m", 0.2409, 0, 0.7327], ["O", "2n", 0.2508, 0.5, 0.2513]], "relaxed_in": "r²SCAN", "starting_structure": "a guess, made by putting other elements into a structure that a learned potential had relaxed, and scaling its cell"}, "values": {"r²SCAN_gap_without_the_coupling_eV": 1.53, "r²SCAN_gap_with_the_coupling_eV": 1.55, "valence_top_at": "Γ", "conduction_bottom_at": "Γ", "valence_spin_splitting_meV": 0, "valence_spin_splitting_coefficient_α_eV_Å": 0, "conduction_spin_splitting_meV": 0, "conduction_spin_splitting_coefficient_α_eV_Å": 0}, "ground_state": {"method": "r²SCAN", "program": "dft", "energy_above_hull_meV_per_atom": 45, "magnetic_order": "none"}, "notes_on_the_results": {"notes": ["Without the coupling, neither edge is a threefold level that lies clear of the other bands, so no split-off energy is given."]}, "run_times": {"this_property": ["r²SCAN+SOC single point with band energies (8 atoms, 120 k-points, with a search for the band edges over many further k-points): 14 s on 16 vCPUs (AMD EPYC)."]}}